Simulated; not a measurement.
{"title": "Hf dissolved in Ni₂Si", "series": ["Guests in Ni₂Si, on the Ni site", "Guests in Ni₂Si, on the Si site", "Hf in silicides, on a metal's site", "Hf in silicides, on a non-metal's site"], "method": "Plane-wave PAW DFT in our DFT code, in a neutral periodic cell of the ideal crystal, of fixed size, at 0 K, with no zero-point energy or spin–orbit coupling. The learned potential PET-OMat-S 1.0 proposed starting structures, and gives none of the values. r²SCAN relaxed them with quicker settings: a 2×2×2 k-mesh, a smearing of 0.2 eV, coarser grids, larger cores for a host's late metals, and plane waves that fade out around 390 eV. r²SCAN's energies are single points at those structures, on a 7×7×6 mesh (interpolated from a coarser one) with that cutoff at 510 eV and a search for lower electronic and magnetic states, and are extrapolated from a smearing of 0.1 eV to none. PBEsol, RPBE and optB86b-vdW gave single points on the coarse mesh, with spin only where r²SCAN has moments and with those structures stretched to each one's own lattice, and take r²SCAN's correction for the mesh.", "definitions": "A solution energy is that of putting one guest atom in the crystal, and is positive where that costs energy. The guest comes from hexagonal close-packed Hf. A removed host atom goes to a reservoir at either of two limits. Each is where the host meets that pure element (face-centred cubic Ni; diamond-cubic Si) or, if that comes first, where the other element's vacancies cost nothing. Each method has its own limits, which are named as in r²SCAN. These are outer bounds, which ignore antisites, the host's other compounds and any that the guest would form. A relaxation volume is by how much the defect would swell the crystal at a fixed shape (which the bulk modulus also assumes), from the cell's pressure. The strain energy is roughly what that swelling would take off the solution energy, and hasn't been taken off. A route's highest saddle includes the making of any vacancy, and so is its activation energy in equilibrium, along its easiest direction. Routes and sites that aren't listed aren't compared, and may be lower.", "known_errors": "These solution energies haven't been checked against measurements. In compounds, activation energies were on average 51% off the measured ones, and 9 of 10 were too high. That misses our mark for the values. In tests, a final mesh 1.6 times as dense moved 9 solution energies by 0.03 eV on average (0.9% of their size, and 0.06 eV at most). Cells of twice the size moved 15 solution energies by 0.05 eV on average (1.4% of their size, and 0.19 eV at most). VASP in our DFT code's place moved 9 solution energies by 0.01 eV on average (0.3% of their size, and 0.03 eV at most).", "host": {"name": "Ni₂Si", "structure": "Co₂Si type", "space_group": "Pnma (62)", "r²SCAN lattice constants, Å": [4.93, 3.698, 7.01], "r²SCAN bulk modulus, GPa": 219, "supercell": "96 sites, at least 10.19 Å from their images", "formation energy, eV per atom": {"r²SCAN": -0.53, "PBEsol": -0.62, "RPBE": -0.51, "optB86b-vdW": -0.54}, "r²SCAN mean Bader charges, e": {"Ni": -0.28, "Si": 0.56}, "r²SCAN chemical potentials, in eV from the pure elements'": {"Ni-rich": {"Ni": 0.0, "Si": -1.58}, "Si-rich": {"Ni": -0.79, "Si": 0.0}}}, "sites": {"on the Ni site": {"solution energy, eV": {"against pure Ni": {"r²SCAN": 0.89, "PBEsol": 1.02, "RPBE": 0.71, "optB86b-vdW": 0.79}, "Ni-rich": {"r²SCAN": 0.89, "PBEsol": 1.02, "RPBE": 0.71, "optB86b-vdW": 0.79}, "Si-rich": {"r²SCAN": 0.1, "PBEsol": 0.08, "RPBE": -0.06, "optB86b-vdW": -0.02}}, "agreement": "r²SCAN, PBEsol, RPBE and optB86b-vdW put its value against pure Ni from 0.71 to 1.02 eV, a spread of 35% of r²SCAN's value.", "in r²SCAN": {"guest's nearest atoms' distances, Å": {"Si": [2.6, 2.6, 2.64, 2.69, 2.69, 3.32], "Ni": [2.6, 2.61, 2.61, 2.63, 2.68, 2.72, 2.72, 2.76, 3.19, 3.19]}, "guest's Bader charge, e": 1.59, "guest's Bader volume, Å³": 11.5, "guest's moment, μB": 0.0, "relaxation volume, Å³": 13.9, "those distances in the perfect crystal, Å": {"Si": [2.32, 2.32, 2.39, 2.55, 2.55], "Ni": [2.54, 2.54, 2.54, 2.54, 2.56, 2.61, 2.69, 2.69]}, "guest's distance from the site, Å": 0.07, "largest move of a host atom, Å": 0.36, "strain energy of the fixed cell, eV": 0.13, "atoms around the guest (x y z from it, Å)": "Si -1.61 1.95 -0.59; Si -1.61 -1.95 -0.59; Ni 1.56 1.83 -0.99; Ni 1.56 -1.83 -0.99; Ni 2.53 0.00 0.67; Ni 0.69 0.00 2.53; Si 1.07 0.00 -2.42; Ni -2.59 0.00 0.70; Si 1.30 1.92 1.36; Si 1.30 -1.92 1.36; Ni -1.08 1.85 1.67; Ni -1.08 -1.85 1.67; Ni -2.11 0.00 -1.77; Ni -0.46 1.74 -2.63; Ni -0.46 -1.74 -2.63; Si -1.60 0.00 2.90", "each Wyckoff site's energy over the lowest, with the quicker settings, eV": [["4c", 0.0], ["4c", 0.74]]}}, "on the Si site": {"solution energy, eV": {"against pure Si": {"r²SCAN": 1.03, "PBEsol": 1.18, "RPBE": 0.94, "optB86b-vdW": 0.87}, "Ni-rich": {"r²SCAN": -0.55, "PBEsol": -0.69, "RPBE": -0.6, "optB86b-vdW": -0.74}, "Si-rich": {"r²SCAN": 1.03, "PBEsol": 1.18, "RPBE": 0.94, "optB86b-vdW": 0.87}}, "agreement": "r²SCAN, PBEsol, RPBE and optB86b-vdW put its value against pure Si from 0.87 to 1.18 eV, a spread of 30% of r²SCAN's value.", "in r²SCAN": {"guest's nearest atoms' distances, Å": {"Ni": [2.45, 2.45, 2.47, 2.47, 2.49, 2.5, 2.54, 2.61, 2.7, 2.7], "Si": [3.01, 3.04, 3.04, 3.15]}, "guest's Bader charge, e": 1.56, "guest's Bader volume, Å³": 11.5, "guest's moment, μB": 0.0, "relaxation volume, Å³": 10.0, "those distances in the perfect crystal, Å": {"Ni": [2.29, 2.29, 2.29, 2.3, 2.32, 2.32, 2.39, 2.55, 2.55, 2.68]}, "guest's distance from the site, Å": 0.14, "largest move of a host atom, Å": 0.23, "strain energy of the fixed cell, eV": 0.07, "atoms around the guest (x y z from it, Å)": "Ni 0.76 2.00 1.19; Ni 0.76 -2.00 1.19; Ni -1.19 2.01 -0.81; Ni -1.19 -2.01 -0.81; Ni -0.79 0.00 2.36; Ni -0.05 0.00 -2.50; Ni 2.53 0.00 0.27; Ni -2.59 0.00 0.31; Ni 1.30 1.93 -1.37; Ni 1.30 -1.93 -1.37; Si -2.29 0.00 -1.96; Si -1.91 -1.85 1.48; Si -1.91 1.85 1.48; Si 2.42 0.00 -2.02; Ni 1.72 0.00 2.68"}}}, "compared": {"Ni-rich": {"lowest of these sites": {"r²SCAN": "Si site", "PBEsol": "Si site", "RPBE": "Si site", "optB86b-vdW": "Si site"}, "each route's highest saddle over the guest on its lowest site, eV": {"by Ni vacancies": {"r²SCAN": 4.13, "PBEsol": 4.44, "RPBE": 3.83, "optB86b-vdW": 4.16}}}, "Si-rich": {"lowest of these sites": {"r²SCAN": "Ni site", "PBEsol": "Ni site", "RPBE": "Ni site", "optB86b-vdW": "Ni site"}, "each route's highest saddle over the guest on its lowest site, or in a pair with a vacancy where that lies lower, eV": {"by Ni vacancies": {"r²SCAN": 1.98, "PBEsol": 1.93, "RPBE": 1.75, "optB86b-vdW": 1.85}}, "such a pair's depth under the lowest site, with its vacancy paid for and with no clusters, eV": {"on Ni sites": {"r²SCAN": 0.08, "PBEsol": 0.13, "RPBE": 0.0, "optB86b-vdW": 0.03}}}}, "run_times": ["r²SCAN relaxation of the perfect supercell, in our DFT code (96 atoms): 31 s on 16 vCPUs (AMD EPYC).", "r²SCAN single points at the full cutoff, on the fine mesh with a search for lower electronic states, and on the coarse mesh, in our DFT code, 3 runs (96 atoms): 29 to 34 s each on one H100.", "single points in PBEsol, RPBE, optB86b-vdW, in our DFT code, 3 runs (96 atoms): 11 to 16 s each on one H100.", "relaxations of a reference crystal or molecule in each functional, in our DFT code, 8 runs (1 to 12 atoms): 6 to 52 s each on 8 vCPUs (AMD EPYC).", "a search for single sites' forms with the learned potential PET-OMat-S 1.0, which only proposes structures, 2 runs (96 atoms): 90 to 110 s each on 4 vCPUs (AMD EPYC, Intel Xeon).", "r²SCAN relaxations of one site, in our DFT code, 2 runs (96 atoms): 69 to 77 s each on 8 vCPUs (AMD EPYC 9755, Intel Xeon Platinum 8488C)."]}